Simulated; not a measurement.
{"formula": "K3Na2SnP3", "space_group": "Cmce", "property": "point defect", "of": {"defect": "Ba on K's site", "site": ["K", "8f", 0, 0.2359, 0.1802]}, "method": {"name": "r²SCAN+rVV10 supercell at one k-point, searched from several starting structures in PBEsol, corrected for its size, and set against HSE06's band edges", "program": "VASP 6.6.1, with our DFT code for the band edges and the permittivity, and pydefect 0.10.1 for the correction"}, "notes": ["Charges from +1 to −1 were calculated, in a supercell of 72 atoms whose images lie 10.5 Å apart. There, at one mean-value k-point, away from Γ, VASP relaxed twelve defect structures with PBEsol, and then, with r²SCAN+rVV10, the best at each charge that the defect held. A relaxation stops, often at its first step in the second functional, once it is predicted to gain under 4 meV more in the first or 8 meV in the second, and that gain is counted. One that runs out of steps may have up to 50 meV left. The size correction (after Kumagai and Oba) uses a static permittivity of 8.6 to 13.2 by axis. Of two sites it is on the one that is lowest at a charge of +1, by 0.10 eV in PBEsol. Its other charges were started only there, and on another site its levels may differ.", "Only the nearest neighbours are listed, so longer bonds may be left out.", "The remaining notes are on the crystal's structure and ground state.", "The gap in r²SCAN+rVV10 is typically 20 to 30% too narrow, by our tests."], "caution": "Some of these results are doubtful; see the notes after them.", "values": {"host_band_gap_eV": 1.82, "stable_charges": [1, 0], "further_charges_may_be_stable": true, "transition_levels": [{"charges": "+1/0", "above_valence_band_eV": null, "below_conduction_band_eV": null}], "formation_energy_with_fermi_level_at_valence_band_top_eV": {"+1": -0.81, "0": null}, "formation_energy_with_fermi_level_in_mid_gap_eV": 0.1, "growth_for_these_energies": {"favours_the_defect": "most", "chemical_potentials_from_elements_at_0_K_eV": {"Ba": -1.83, "K": -0.58}, "in_equilibrium_with": ["solid Na₅SnP₃ from the Materials Project", "solid KSn from the Materials Project", "solid NaBaP from the Materials Project", "solid Ba₃SnP₃ from the Materials Project"]}, "unpaired_electrons": {"+1": 0, "0": 1}}, "structure": {"cell": {"a": 19.827, "b": 6.617, "c": 14.904}, "sites": [["K", "8f", 0, 0.2359, 0.1802], ["K", "16g", 0.1673, 0.228, 0.8239], ["Na", "8d", 0.0808, 0, 0], ["Na", "8d", 0.2446, 0, 0], ["Sn", "8d", 0.4114, 0, 0], ["P", "8f", 0, 0.2043, 0.407], ["P", "16g", 0.1583, 0.2205, 0.604]], "relaxed_in": "r²SCAN+rVV10", "starting_structure": "a calculated one from the Materials Project"}, "ground_state": {"method": "r²SCAN+rVV10", "program": "our DFT code", "energy_above_hull_meV_per_atom": 0, "magnetic_order": "none"}, "notes_on_the_results": {"notes": ["Aligned by the mean electrostatic potential, HSE06's valence-band top lies 0.27 eV below r²SCAN+rVV10's, and its conduction-band bottom 0.10 eV above r²SCAN+rVV10's, whose gap is 1.45 eV with the supercell's settings. These values leave out spin–orbit coupling, which hardly changes the ground state's gap. Unless it is said below, a deep level stays put while those edges move, so its depth changes by that edge's shift.", "It isn't known whether the defect can turn negative.", "At a charge of +1, it has 5 P at 3.29 to 3.60 Å, 2 Na at 3.57 Å, 2 Sn at 3.73 Å and 4 K at 3.99 to 4.10 Å, where K had 5 P at 3.35 to 3.75 Å, 2 Na at 3.49 Å, 2 Sn at 3.65 Å and 4 K at 3.91 to 3.96 Å. At a charge of 0 the defect has the localised electron. 27% of its orbital is on one Sn, with 37% in all on four P and 8% on another Sn nearby. The first Sn's 4 bonds to P, of 2.50 to 2.62 Å, lengthen by between 0.08 and 0.15 Å.", "The following capture's numbers are only for information, and aren't settled, since the energy of one of its two charges isn't. At a charge of 0 the defect can capture a hole from the valence-band top, which frees 1.52 eV. The atoms then move, by 2.3 amu^½ Å in mass-weighted distance, and give 0.44 eV to phonons, so the emission peaks at 1.08 eV. Of that relaxation, 0.14 eV is the correction for the cell's size, mostly for the ions' polarisation beyond it. The motion and its forces are only those within the cell. By the forces that set off that motion, the phonons' mean energy is 31 meV, and so the Huang–Rhys factor is 14. That makes the band 0.27 eV wide at half its height in the cold, and 0.37 eV at 300 K. The two states' parabolas cross 0.67 eV up, which is the classical barrier to capture without light. Any error in HSE06's gap passes into these energies.", "At a charge of −1 the extra electrons spread widely from each of the search's usual starting structures that settled in PBEsol, whose conduction band lies too low. So four distorted starting structures were relaxed again at a k-point where that band lies 0.10 eV higher. None gave a settled structure with those electrons localised in the gap. A DX centre isn't ruled out.", "At a charge of 0 the electron is loosely trapped. In our tests such ones came out up to 1.1 eV deeper than in HSE06, so that charge's energy and levels aren't settled.", "These numbers aren't settled, and are only for information. With the Fermi level at the valence-band top, the formation energy came out at 0.70 eV at a charge of 0. A localised carrier's energy is from an orbital of the distorted cell without it, and moves with its band edge from r²SCAN to HSE06. Counted from the valence-band top, the runs put the level (+1/0) at 1.52 eV.", "With the Fermi level less than 0.81 eV above the valence-band top its energy is below zero, so it would form until it had pushed the Fermi level back."], "on_the_method": {"known_error": "Twenty donors' levels were 0.15 eV from measured ones on average, but the seven deeper than 0.1 eV were 0.4 off and the worst 1.4; formation energies were 0.5 eV off for Schottky and Frenkel pairs, nearly all in halides, and a like calculation of neutral oxygen vacancies was 0.8 eV off."}}, "run_times": {"this_property": ["Our DFT code, r²SCAN single point (36 atoms, 12 k-points): 25 s on 4 vCPUs (AMD EPYC).", "Our DFT code, r²SCAN single point (36 atoms, 48 k-points): 17 s on 16 vCPUs (AMD EPYC).", "Our DFT code, r²SCAN single point with band energies, 3 runs (36 atoms): from 10 s (24 k-points, bands at 4 k-points) to 27 s (12 k-points, bands at 59 k-points) on 16 vCPUs (AMD EPYC), summing to 57 s.", "Our DFT code, HSE06 single point with band energies (36 atoms, 6 k-points, bands at 2 k-points): 2.8 min on 32 vCPUs (Intel Xeon).", "Our DFT code, r²SCAN DFPT Γ-point phonons, permittivity and Born charges with their ground state (36 atoms, 16 k-points, further k-points of its own for the field's response): 3.0 min on 16 vCPUs (AMD EPYC).", "pydefect, finite-size charge corrections, 20 runs: 2 to 4 s each on 4 vCPUs, summing to 50 s.", "Its runs, timed or not, include those on the perfect crystal, and any on an element, but not those behind its hull of competing phases."]}}